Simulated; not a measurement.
{"formula": "SrLa2Mg", "space_group": "Immm", "property": "plasma frequency and Fermi velocity", "method": {"name": "r²SCAN", "program": "The DFT code and BoltzTraP2 26.3.1", "known_error": "In our tests on 28 metals, its plasma frequencies missed the measured ones by 13% in the median and were mostly too high, most of all in the magnets Fe and FeSn, at 1.7 and 2.6 times the measured."}, "notes": ["BoltzTraP2 interpolated the bands from 4283 irreducible k-points. The sums over the Fermi surface are at 300 K, without spin–orbit coupling. The plasma frequency is Drude's, unscreened. All electrons are taken to have one mean free path λ, which isn't calculated. Correlations that make electrons heavier are left out."], "structure": {"cell": {"a": 3.924, "b": 5.896, "c": 12.948}, "sites": [["Sr", "2a", 0, 0, 0], ["La", "4j", 0.5, 0, 0.2825], ["Mg", "2c", 0.5, 0.5, 0]], "relaxed_in": "r²SCAN", "starting_structure": "a calculated one from the Alexandria database"}, "values": {"plasma_frequency_eV": 2.78, "rms_fermi_velocity_1e5_m_per_s": 3.3, "resistivity_times_mean_free_path_1e-16_ohm_m2": 22.9, "lowest_plasma_frequency_eV": 2.36, "highest_plasma_frequency_eV": 3.35, "resistivity_times_mean_free_path_along_best_axis_1e-16_ohm_m2": 17.2, "resistivity_times_mean_free_path_along_worst_axis_1e-16_ohm_m2": 30.3}, "ground_state": {"method": "r²SCAN", "program": "dft", "energy_above_hull_meV_per_atom": 86, "magnetic_order": "none"}, "notes_on_the_results": {"notes": ["The plasma frequency is 3.35 eV along a, 2.54 along c and 2.36 along b, with a root mean square of 2.78. On their own k-mesh, these sums have 1.02 states per eV and atom at the Fermi level.", "The resistivity times λ is 17.2 × 10⁻¹⁶ Ω m² along a, 25.0 along c and 30.3 along b, with a harmonic mean of 22.9."]}, "run_times": {"this_property": ["r²SCAN single point with band energies, 6 runs (4 atoms, 320 k-points): from 16 s (bands at 93 k-points) to 40 s (bands at 320 k-points) on 4 vCPUs (Intel Xeon), summing to 3.0 min.", "r²SCAN single point with band energies, 4 runs (4 atoms, 320 k-points): from 15 s (bands at 1,734 k-points) to 27 s (bands at 2,142 k-points) on 16 vCPUs, summing to 87 s.", "BoltzTraP2, band interpolation and Boltzmann transport, 4 runs (4 atoms, 5 bands): from 4 s (93 irreducible k-points) to 16 s (1,734 irreducible k-points) on 4 vCPUs (AMD EPYC), summing to 30 s.", "BoltzTraP2, band interpolation and Boltzmann transport (4 atoms, 5 bands, 4,283 irreducible k-points): 58 s on 32 vCPUs (AMD EPYC).", "Together these used 68 vCPU-minutes."]}}